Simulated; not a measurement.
{"material": "amorphous Ge₄₉Te₅₁", "family": "selector and phase-change alloys", "design": {"base": "Te", "second": "Ge", "second_percent": 49, "third": null, "third_percent": 0, "fourth": null, "fourth_percent": 0}, "nominal_atomic_percent": {"Ge": 49.0, "Te": 51.0}, "method": "A learned potential (a NEP) cooled 6 melts of about 100 atoms (starting temperature 1200 K) at 0.7 to 2.1 K/ps, under 0.3 GPa, and another, PET-MAD, annealed them. r²SCAN+rVV10 then relaxed each glass's atoms and volume at 0 K. The melts were cooled under a load, which was chosen to bring six trial glasses near their measured densities. So fast a quench leaves more disorder than a real glass has, and the composition may really crystallise or unmix. VASP then calculated the cells in r²SCAN+rVV10 at one k-point, without spin. A cell counts as relaxed if no force is over 0.15 eV/Å. A learned potential proposes how the ions follow a strain or a field, and directions in which it slides are pinned. That can leave one cell's modulus a fifth too high. The moduli are Voigt's averages, an upper bound. Neighbours are counted within 0.4 Å of the sum of their covalent radii but not across four-membered rings, and their means are over the atoms. The mean bond length averages each kind of bond's median. The formation energy is from the elements' crystals and molecules, whose runs had their own cutoff and k-meshes, with no correction. The electrons' responses are plain r²SCAN's. The spectrum is of independent electrons on a finer mesh, with the empty bands raised by HSE06's shift. Tauc's line is fitted where α is 100,000 to 400,000 per cm. The index is at 1550 nm, from that spectrum alone. The index leaves out the defects' absorption, below the Tauc gap or under 0.25 eV in r²SCAN. A nearly gapless cell's index can be a fifth from the others'.", "check_against_measurements": {"summary": "Against measurements on chalcogenide films and glasses, this method's mean error, and its root-mean-square error in a change, were: density 3% low and 4% (32 cases, and 1 with no value); Young's modulus 14% low and 20% (32 cases); index 7% high and 11% (18 cases); dielectric constant κ 4% high and 24% (8 cases, and 2 with no value); Tauc gap 22% low and 29% (27 cases). Over amorphous materials of all sorts, they were 1% high and 2% for 50 bond lengths, and 1% high and 13% for 53 coordination numbers. Between like materials the Tauc gap did no better than predicting no change. There were too few cases to judge dielectric constant κ. No formation energy or thermal conductivity was compared.", "properties": {"density": {"bar": "met", "least_change_taken_as_resolved": "10%"}, "Young's modulus": {"bar": "missed, with an error in a change of 20%, against a bar of 13% and 44% for predicting no change", "least_change_taken_as_resolved": "22%"}, "refractive index": {"bar": "missed, with an error in a change of 11%, against a bar of 3.5% and 22% for predicting no change", "least_change_taken_as_resolved": "13%"}, "mean bond length": {"bar": "missed, with an error in a change of 2.7% among films, against a bar of 2% and 22% for predicting no change", "least_change_taken_as_resolved": "4%"}, "mean coordination number": {"bar": "missed, with an error in a change of 13% (15% among films), against a bar of 10% and 69% for predicting no change", "least_change_taken_as_resolved": "17%"}}, "failed": {"Tauc gap, between like materials": "an error in a change of 29%, against a bar of 9% and 24% for predicting no change"}}, "remarks": ["Tauc's line is fitted to the cells' mean r²SCAN spectrum of independent electrons, raised by that much, where α is 100,000 to 400,000 cm⁻¹."], "caution": "Some of these results are doubtful; see the notes after them.", "density_g_per_cm3": {"mean": 5.524, "standard_error": 0.034, "cells": 5}, "youngs_modulus_gpa": {"mean": 29.996, "standard_error": 1.546, "cells": 5}, "refractive_index": {"mean": 4.73, "standard_error": 0.099, "cells": 4}, "static_dielectric_constant": {"mean": 29.006, "standard_error": 0.981, "cells": 2}, "tauc_gap_ev": {"mean": 0.346, "standard_error": 0.087, "cells": 4}, "mean_coordination": {"mean": 2.988, "standard_error": 0.021, "cells": 5}, "mean_bond_length_angstrom": {"mean": 2.698, "standard_error": 0.013, "cells": 5}, "formation_energy_ev_per_atom": {"mean": 0.065, "standard_error": 0.003, "cells": 5}, "reuss_lower_bound_on_youngs_modulus_gpa": 27.599, "neighbours": {"Ge": {"Ge": {"number": 0.963, "median_distance_angstrom": 2.563}, "Te": {"number": 2.559, "median_distance_angstrom": 2.723}}, "Te": {"Ge": {"number": 2.459, "median_distance_angstrom": 2.723}}}, "spectrum": {"note": "Near and below the gap it includes the defect states that so fast a quench leaves.", "photon_energy_ev": [0.3, 0.8, 1.3, 1.8, 2.3, 2.8, 3.3], "epsilon_2": [16.403, 9.433, 11.995, 14.924, 16.335, 17.639, 17.288]}, "notes_on_the_results": {"remarks": ["2 of the 6 melts showed Bragg peaks at first, and ended amorphous only when cooled again, faster.", "1 of the 6 melts ended with crystallites or stacked layers, and is left out.", "Cell 2 gave no response to a field. Its gap in r²SCAN is under 0.25 eV, which is too narrow for a finite field.", "Cell 4 gave no response to a field. Its gap in r²SCAN is under 0.25 eV, which is too narrow for a finite field.", "HSE06's highest filled and lowest empty levels at Γ, which may be a defect's, lie 0.59, 0.40, 0.68, 0.44 eV apart in the cells. It puts the six levels on each side of the gap 0.25 eV further apart, on average, than r²SCAN does.", "The cells' own indices are 4.801, 4.548, 4.980, 4.669, and those cells' mean density is 5.503 g/cm³.", "These cells' mean spectrum absorbs at the index's wavelength (α is about 80,000 cm⁻¹), so that figure is the real part."]}, "run_times": ["melt and quench on a learned NEP in LAMMPS, and an anneal on PET-MAD-S 1.6, 6 runs (100 atoms): 895 to 1,823 s each on 4 vCPUs (AMD EPYC).", "r²SCAN+rVV10 relaxation in VASP, 5 runs (100 atoms): 539 to 1,268 s each on 16 vCPUs (AMD EPYC, Intel Xeon).", "r²SCAN response to a field in VASP, 2 runs (100 atoms): 1,639 to 1,883 s each on 16 vCPUs (Intel Xeon).", "r²SCAN+rVV10 force constants in VASP, 2 runs (100 atoms): 369 to 578 s each on 16 vCPUs (AMD EPYC, Intel Xeon).", "r²SCAN+rVV10 elastic constants in VASP, 5 runs (100 atoms): 666 to 1,557 s each on 16 vCPUs (AMD EPYC, Intel Xeon).", "HSE06 levels in VASP, 4 runs (100 atoms): 142 to 271 s each on 16 vCPUs (AMD EPYC, Intel Xeon).", "r²SCAN optical spectrum in VASP, 4 runs (100 atoms): 361 to 577 s each on 16 vCPUs (AMD EPYC, Intel Xeon).", "r²SCAN response to a field in VASP, with no result, 2 runs: 49 to 136 s each on 16 vCPUs (AMD EPYC, Intel Xeon)."]}